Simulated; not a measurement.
{"formula": "UPdSb", "space_group": "P6_3/mmc", "property": "a calculation that gave no result", "of": {"calculation": "a solute", "settings": {"element": "Al", "on": "any", "vacancy": false}}, "method": {"name": "a solute, for the crystal as relaxed in r²SCAN", "program": "dft"}, "notes": ["The remaining notes are on the crystal's structure and ground state.", "A real form can lie above another if it is made at high pressure or temperature. DFT can also misrank two forms, as r²SCAN puts rutile above anatase, and hcp Co above bcc.", "A partly filled 5f shell has several states in r²SCAN, and a calculation can end in one that is up to 0.1 eV per atom above the lowest, with another gap and another ranking of the magnetic orders. In our tests, r²SCAN's volumes for metals with moments on uranium ran from 4% too small to 7% too large.", "DFT can miss strong correlation in the 5f bands of uranium, so the real states at the Fermi level may be quite different.", "r²SCAN can give a metal moments that are too large, or that the real one lacks, and can choose the wrong order."], "caution": "The crystal's structure or ground state is in some doubt; see the notes after the results.", "structure": {"cell": {"a": 4.618, "c": 7.711}, "sites": [["U", "2a", 0, 0, 0], ["Pd", "2c", "1/3", "2/3", 0.25], ["Sb", "2d", "1/3", "2/3", 0.75]], "relaxed_in": "r²SCAN", "starting_structure": "a calculated one from the Materials Project"}, "ground_state": {"method": "r²SCAN", "program": "dft", "energy_above_hull_meV_per_atom": 29, "magnetic_order": "ferromagnetic", "kind_of_order_is_decided_in_this_method": false}, "notes_on_the_results": {"notes": ["The calculation didn't finish.", "The remaining notes are on the crystal's structure and ground state.", "The crystal lies 29 meV per atom above another structure of this formula, one from our own calculations in space group P6_3mc.", "The ground state's moments on uranium are the spins alone, without the orbital moments that spin–orbit coupling brings. The real moments on uranium, and their order, may be quite different, and in many such metals they vanish.", "The magnetic order is undecided, since the states that were compared may fill their orbitals differently.", "A distortion to a lower symmetry strains the crystal by up to 0.8% and shifts atoms by up to 0.01 Å, which is averaged out in the structure that is given.", "Spin–orbit coupling takes the ground state's density of states at the Fermi level from 0.40 to 0.54 per eV per atom."]}, "run_times": {"this_calculation": ["Choice of a supercell: 2 s on 16 vCPUs (AMD EPYC).", "r²SCAN single point, 2 runs (12 atoms, 512 k-points, spin-polarised): 9.0 to 13 min each on 32 vCPUs (Intel Xeon).", "r²SCAN single point (12 atoms, 512 k-points, spin-polarised): 7.0 min on 16 vCPUs (Intel Xeon).", "r²SCAN relaxation in a fixed cell, with its SCF unconverged, 3 runs (48 atoms, 16 k-points, spin-polarised): from 9.1 min to 78 min (4 steps) on 16 vCPUs, summing to 1.9 h.", "r²SCAN relaxation in a fixed cell, unfinished, 3 runs (48 atoms, 16 k-points, spin-polarised): 5.0 h each on 32 vCPUs (Intel Xeon), summing to 15 h.", "Together these used 524 vCPU-hours."]}}